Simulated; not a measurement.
{"formula": "Zn4Se3S", "space_group": "R3m", "property": "effective masses", "method": {"name": "r²SCAN without spin–orbit coupling or phonons, as the bare bands' conductivity masses, averaged over each edge's carriers at 300 K", "program": "The DFT code and BoltzTraP2 26.3.1", "known_error": "In our tests against HSE06 with spin–orbit coupling, r²SCAN's mean masses were 8% off for the electrons of 12 semiconductors and 13% off for the holes of nine, which were mostly too light."}, "notes": ["A carrier's mass is the harmonic mean over directions.", "The distance to the next band is the least at one k-point, among the states within 0.1 eV of the edge.", "Spin–orbit coupling splits a degenerate valence top, and can make the holes' density-of-states mass lighter.", "The remaining notes are on the crystal's structure and ground state.", "The gap in r²SCAN is typically 20 to 30% too narrow, by our tests."], "values": {"electron_mass_mₑ": 0.16, "electron_masses_by_direction_mₑ": {"in the ab plane": 0.16, "along c": 0.16}, "electron_density_of_states_mass_mₑ": 0.15, "effective_density_of_conduction_states_at_300_K_per_cm3": 1.4e+18, "conduction_bottom_at": "Γ", "distance_to_the_next_conduction_band_eV": 1.01, "hole_mass_mₑ": 0.73, "hole_masses_by_direction_mₑ": {"in the ab plane": 0.53, "along c": 2.8}, "hole_density_of_states_mass_mₑ": 1.6, "effective_density_of_valence_states_at_300_K_per_cm3": 5e+19, "valence_top_at": "Γ", "distance_to_the_next_valence_band_eV": 0.0}, "structure": {"cell": {"a": 3.957, "c": 38.791}, "sites": [["Zn", "3a", 0, 0, 0], ["Zn", "3a", 0, 0, 0.2482], ["Zn", "3a", 0, 0, 0.4966], ["Zn", "3a", 0, 0, 0.7448], ["Se", "3a", 0, 0, 0.3114], ["Se", "3a", 0, 0, 0.5598], ["Se", "3a", 0, 0, 0.8082], ["S", "3a", 0, 0, 0.0602]], "relaxed_in": "r²SCAN", "starting_structure": "a calculated one from the Alexandria database"}, "ground_state": {"method": "r²SCAN", "program": "dft", "energy_above_hull_meV_per_atom": 9, "magnetic_order": "none"}, "notes_on_the_results": {"notes": ["Two bands meet at the valence top."]}, "run_times": {"this_property": ["r²SCAN single point with band energies, 3 runs (8 atoms, 64 k-points): from 9 s (bands at 48 k-points) to 18 s (bands at 110 k-points) on 4 vCPUs (AMD EPYC), summing to 44 s.", "r²SCAN single point with band energies, 3 runs (8 atoms, 64 k-points): from 13 s to 22 s (both of those: bands at 320 k-points) on 16 vCPUs, summing to 55 s.", "BoltzTraP2, band interpolation and Boltzmann transport (8 atoms, 6 bands, 427 irreducible k-points): 21 s on 4 vCPUs (Intel Xeon).", "Together these used 19 vCPU-minutes."]}}